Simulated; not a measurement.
{"formula": "Zr6RhGa", "space_group": "R-3", "property": "relaxed structure and formation energy", "method": {"name": "r²SCAN", "program": "dft", "known_error": "On alloys and other crystals with few anions or none in our tests, it missed measured formation enthalpies by 0.05 eV per atom and volumes by 1.5% on average. Its competing phases and elements may have used any of our builds. Put on one zero, their energies agreed within 0.13 meV per atom in nine of ten, but about one magnetic run in fifty ended in another state."}, "notes": ["A learned potential took the relaxation's first steps, and DFT finished it. No distortion of lower symmetry was looked for, except any that an order of spins or orbitals brings, so the crystal may be unstable against one.", "The hull is built from a list of measured and predicted phases of these elements, in the same method. Most of those were relaxed by a learned potential and then loosely by DFT, which in a few left the potential's cell as it was.", "In our tests the cohesive energies of 22 transition metals missed by 0.4 eV per atom on average, and a compound carries its elements' errors in proportion.", "The states at the Fermi level are averaged over about 0.1 eV.", "The formation energy is relative to ω-Zr (lower in r²SCAN than its usual form), fcc Rh and α-Ga.", "Our list of phases has no other structure of this formula, so none was compared."], "structure": {"cell": {"a": 7.942, "c": 8.982}, "sites": [["Zr", "18f", 0.0066, 0.2424, 0.2375], ["Rh", "3a", 0, 0, 0], ["Ga", "3b", 0, 0, 0.5]], "relaxed_in": "r²SCAN", "before_relaxation": {"source": "a calculated one from the Alexandria database", "space_group": "R-3", "cell": {"a": 7.891, "c": 9.145}, "sites": [["Zr", "18f", 0.0043, 0.2445, 0.2424], ["Rh", "3a", 0, 0, 0], ["Ga", "3b", 0, 0, 0.5]]}}, "values": {"formation_energy_eV_per_atom": -0.332, "energy_above_hull_meV_per_atom": 88, "cohesive_energy_eV_per_atom": 5.63, "band_gap_eV": 0.0, "states_at_fermi_level_per_eV_per_atom": 1.1, "unenhanced_sommerfeld_coefficient_mJ_per_K2_per_mol_of_atoms": 2.58, "density_g_per_cm3": 7.31, "volume_Å3_per_atom": 20.44, "magnetic_order": "none", "dimensions_of_bonding": 3, "is_polar": false, "nearest_neighbours_Å": {"Zr–Zr": 2.71, "Zr–Rh": 2.86, "Zr–Ga": 3.03}, "neighbours": {"Zr": "10 Zr (2 at 2.71 to 2.80 and 8 at 3.26 to 3.57 Å), 2 Rh at 2.86 and 3.24 Å and 2 Ga at 3.03 and 3.12 Å", "Rh": "12 Zr (6 at 2.86 and 6 at 3.24 Å) [distorted icosahedron]", "Ga": "12 Zr (6 at 3.03 and 6 at 3.12 Å) [icosahedron]"}, "lowest_mixture_of_other_formulas": [{"formula": "Zr7Rh3", "space_group": "P6_3mc", "share_of_atoms": 0.417, "formation_energy_eV_per_atom": -0.532, "structure_is_from": "Alexandria"}, {"formula": "Zr2Ga", "space_group": "I4/mcm", "share_of_atoms": 0.375, "formation_energy_eV_per_atom": -0.53, "structure_is_from": "the Materials Project"}, {"formula": "Zr", "share_of_atoms": 0.208}], "energy_above_that_mixture_meV_per_atom": 88}, "notes_on_the_results": {"notes": ["No lower state came from starting with parallel or opposed spins. The first, coarse run had moments, which died in the relaxation."]}, "run_times": {"relaxation_and_ground_state": ["The learned potential PET-MAD, first guess at the structure, which DFT may not use (8 atoms): 12 s on 4 vCPUs (AMD EPYC).", "r²SCAN single point, 9 runs (8 atoms): from 11 s (196 k-points, light settings) to 38 s (196 k-points, spin-polarised, light settings) on 4 vCPUs (Intel Xeon), summing to 3.7 min.", "r²SCAN single point, 8 runs (spin-polarised, light settings): from 5 s (16 atoms, 98 k-points) to 25 s (8 atoms, 196 k-points) on 16 vCPUs, summing to 2.0 min.", "r²SCAN relaxation, 2 runs (8 atoms, 250 k-points, spin-polarised, 5 steps): 25 to 28 s each on 16 vCPUs (Intel Xeon).", "r²SCAN single point with band energies (8 atoms, 275 k-points, bands at 266 k-points): 19 s on 16 vCPUs (Intel Xeon).", "Together these used 67 vCPU-minutes."]}}